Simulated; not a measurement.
{"formula": "La2ScRhO6", "space_group": "P2_1/c", "property": "relaxed structure and formation energy", "method": {"name": "r²SCAN", "program": "dft", "known_error": "On oxides and halides in our tests, it missed measured formation enthalpies by 0.07 eV per atom and volumes by 1% on average. Its competing phases and elements may have used one too. Put on one zero, their energies agreed within 0.13 meV per atom in nine of ten, but about one magnetic run in fifty ended in another state."}, "notes": ["A learned potential took the relaxation's first steps, and DFT finished it. No distortion of lower symmetry was looked for, except any that an order of spins or orbitals brings, so the crystal may be unstable against one.", "The hull is built from a list of measured and predicted phases of these elements, in the same method. Most of those were relaxed by a learned potential and then loosely by DFT, which in a few left the potential's cell as it was.", "In our tests the cohesive energies of 22 transition metals missed by 0.4 eV per atom on average, and a compound carries its elements' errors in proportion.", "A label such as O1 counts that element's sites, in the structure's order.", "The formation energy is relative to double hcp La, hcp Sc (ferromagnetic in r²SCAN, unlike the real metal; the moments lower that metal by about 40 meV per Sc atom), fcc Rh and O₂ molecules.", "Our list of phases has no other structure of this formula, so none was compared.", "In our tests on compounds of Rh, Ir, Pd, Pt or Au with oxygen or a halogen, the gap in r²SCAN was typically 30 to 50% narrower than HSE06's, which may itself be too wide."], "structure": {"cell": {"a": 5.618, "b": 5.716, "c": 9.741, "beta": 124.95}, "sites": [["La", "4e", 0.2611, 0.0455, 0.7507], ["Sc", "2a", 0, 0, 0], ["Rh", "2d", 0.5, 0, 0.5], ["O", "4e", 0.1636, 0.0239, 0.2518], ["O", "4e", 0.255, 0.7062, 0.0472], ["O", "4e", 0.3422, 0.2083, 0.0461]], "relaxed_in": "r²SCAN", "before_relaxation": {"source": "a guess, made by putting other elements into another crystal's structure, and relaxing or resizing it with learned potentials", "space_group": "P2_1/c", "cell": {"a": 5.606, "b": 5.712, "c": 9.713, "beta": 124.85}, "sites": [["La", "4e", 0.2617, 0.0433, 0.7505], ["Sc", "2a", 0, 0, 0], ["Rh", "2d", 0.5, 0, 0.5], ["O", "4e", 0.1665, 0.0231, 0.2524], ["O", "4e", 0.2572, 0.7088, 0.0459], ["O", "4e", 0.3398, 0.2121, 0.0463]]}}, "values": {"formation_energy_eV_per_atom": -3.12, "energy_above_hull_meV_per_atom": 0, "cohesive_energy_eV_per_atom": 6.56, "band_gap_eV": 2.11, "gap_is_direct": false, "least_direct_gap_eV": 2.19, "density_g_per_cm3": 6.76, "volume_Å3_per_atom": 12.82, "magnetic_order": "none", "dimensions_of_bonding": 3, "is_polar": false, "nearest_neighbours_Å": {"Rh–O": 2.05, "Sc–O": 2.07, "La–O": 2.41}, "neighbours": {"La": "8 O at 2.41 to 2.83 Å [2 more O at 3.27 to 3.30 Å]", "Sc": "6 O (2 at 2.07 and 4 at 2.08 Å) [ScO₆ octahedron]", "Rh": "6 O at 2.05 Å [RhO₆ octahedron]", "O1": "1 Rh at 2.05 Å, 1 Sc at 2.07 Å (Rh–O–Sc 151°) and 2 La at 2.41 and 2.52 Å", "O2": "1 Rh at 2.05 Å, 1 Sc at 2.08 Å (Rh–O–Sc 151°) and 3 La (1 at 2.43, 1 at 2.67 and 1 at 2.83 Å)", "O3": "1 Rh at 2.05 Å, 1 Sc at 2.08 Å (Rh–O–Sc 151°) and 3 La (1 at 2.44, 1 at 2.68 and 1 at 2.80 Å)"}, "shortest_distances_of_other_pairs_Å": {"La–Rh": 3.27, "La–Sc": 3.28, "La–La": 3.93, "Sc–Rh": 3.99}, "lowest_mixture_of_other_formulas": [{"formula": "LaRhO3", "space_group": "Pnma", "share_of_atoms": 0.5, "formation_energy_eV_per_atom": -2.389, "structure_is_from": "the Materials Project"}, {"formula": "LaScO3", "space_group": "Pnma", "share_of_atoms": 0.5, "formation_energy_eV_per_atom": -3.833, "structure_is_from": "the Materials Project"}], "energy_above_that_mixture_meV_per_atom": -9}, "notes_on_the_results": {"notes": ["Through its 8 O, La shares faces with 1 Sc and 1 Rh, edges with 4 La, 2 Sc and 2 Rh, and corners with 6 La, 1 Sc and 1 Rh. Through its 6 O, Sc shares faces with 2 La, edges with 4 La, and corners with 2 La and 6 Rh. Through its 6 O, Rh shares faces with 2 La, edges with 4 La, and corners with 2 La and 6 Sc.", "The relaxed crystal is itself among the listed phases, one built by analogy with a form of La₂MgRhO₆.", "No moments survive from a start with parallel spins.", "The band gap is indirect, from the zone-boundary point k = (0.5, 0.5, −0.5) to Γ. The least direct gap lies at Γ. Here k is in the reciprocal axes of the conventional cell."]}, "run_times": {"relaxation_and_ground_state": ["The learned potential PET-MAD, first guess at the structure, which DFT may not use (20 atoms): 8 s on 4 vCPUs (AMD EPYC).", "r²SCAN single point (20 atoms, 36 k-points, spin-polarised): 23 s on 4 vCPUs (AMD EPYC).", "r²SCAN single point (20 atoms, 150 k-points): 11 s on 16 vCPUs (AMD EPYC).", "r²SCAN relaxation (20 atoms, 36 k-points, 5 steps): 9 s on 16 vCPUs (AMD EPYC).", "r²SCAN single point with band energies, 2 runs (20 atoms, 36 k-points): 9 s (bands at 58 k-points) and 14 s (bands at 96 k-points) on 16 vCPUs (AMD EPYC).", "r²SCAN single point with band energies (20 atoms, 36 k-points, bands at 10 k-points): 16 s on 4 vCPUs (AMD EPYC).", "Together these used 15 vCPU-minutes."]}}